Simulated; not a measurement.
{"formula": "BiO2", "space_group": "I4/m", "property": "plasma frequency and Fermi velocity", "method": {"name": "r²SCAN", "program": "The DFT code and BoltzTraP2 26.3.1", "known_error": "In our tests on 28 metals, its plasma frequencies missed the measured ones by 13% in the median and were mostly too high, most of all in the magnets Fe and FeSn, at 1.7 and 2.6 times the measured."}, "notes": ["BoltzTraP2 interpolated the bands from 143 irreducible k-points. The sums over the Fermi surface are at 300 K, without spin–orbit coupling. The plasma frequency is Drude's, unscreened. All electrons are taken to have one mean free path λ, which isn't calculated. Correlations that make electrons heavier are left out."], "caution": "The crystal's structure or ground state is in some doubt; see the notes after the results.", "values": {"plasma_frequency_eV": 1.98, "rms_fermi_velocity_1e5_m_per_s": 2.63, "resistivity_times_mean_free_path_1e-16_ohm_m2": 34.7, "lowest_plasma_frequency_eV": 1.4, "highest_plasma_frequency_eV": 2.81, "resistivity_times_mean_free_path_along_best_axis_1e-16_ohm_m2": 17.4, "resistivity_times_mean_free_path_along_worst_axis_1e-16_ohm_m2": 69.4}, "structure": {"cell": {"a": 11.593, "c": 3.546}, "sites": [["Bi", "8h", 0.1571, 0.3448, 0], ["O", "8h", 0.0319, 0.665, 0], ["O", "8h", 0.2729, 0.6623, 0]], "relaxed_in": "r²SCAN", "starting_structure": "a calculated one from the Materials Project"}, "ground_state": {"method": "r²SCAN", "program": "dft", "energy_above_hull_meV_per_atom": 198, "magnetic_order": "none"}, "notes_on_the_results": {"notes": ["The plasma frequency is 1.40 eV in the ab plane and 2.81 along c, with a root mean square of 1.98. On their own k-mesh, these sums have 0.43 states per eV and atom at the Fermi level.", "The resistivity times λ is 69.4 × 10⁻¹⁶ Ω m² in the ab plane and 17.4 along c, with a harmonic mean of 34.7.", "The remaining notes are on the crystal's structure and ground state.", "Another structure of this formula, a measured one (COD 9009765) in space group C2/c, lies 198 meV per atom below the crystal.", "By the formula's charges, its Bi has a partly filled s shell, so in the real crystal those ions may split into two valences and open a gap. In our tests BaBiO₃, SrBiO₃ and BiO₂ were metals with one Bi site, but had gaps in lower forms with two."]}, "run_times": {"this_property": ["r²SCAN single point with band energies, 3 runs (12 atoms, 192 k-points): from 9 s (bands at 53 k-points) to 15 s (bands at 320 k-points) on 16 vCPUs (AMD EPYC), summing to 36 s.", "BoltzTraP2, band interpolation and Boltzmann transport, 2 runs (12 atoms, 4 bands): 3 s (53 irreducible k-points) and 3 s (143 irreducible k-points) on 4 vCPUs (AMD EPYC).", "Together these used 10 vCPU-minutes."]}}